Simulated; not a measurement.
{"material": "amorphous SiO₂/largely crystalline HfO₂ with an oxide layer of 75% Ac and 25% Mg", "family": "dipole layers between amorphous silica and largely crystalline hafnia", "design": {"dopant": "Mg", "codopant": "Ac", "share": 75}, "added_cations_1e14_per_cm2": {"Ac": 5.44, "Mg": 1.81}, "method": "Learned potentials made this structure. NEP89 quenched the two films, and PET-MAD relaxed them, and then, with every mass set to 25 u, melted the middle of the stack at 5000 K, held it at 3200 K for 4.5 ps, cooled it to 1400 K in 9 ps and then to 100 K, and relaxed it. r²SCAN at 500 eV (PAW, Γ point, dipole correction) then relaxed it for up to 12 steps, towards 0.12 eV/Å. Atoms tagged 0 stayed where the potentials put them, and those tagged 2 moved as one body. The undoped stacks' and crystalline oxides' values were calculated beforehand in the DFT code, with the same PAW files. A threshold shift is the vacuum step of a blank, which is the same stack with a layer of HfO₂, less this stack's.", "check_against_measurements": "This method missed its check: for six elements, differences between mean shifts were 0.32 V off, where 0.25 was allowed and predicting no change gives 0.44. That supports a large change's direction, and not its size. The other quantities are unchecked. No measured shift was compared for Ac.", "limits": "There is no silicon channel, gate metal or fixed charge, and the layer was put at the interface by hand. The potentials have no explicit long-range electrostatics. PET-MAD's energies favour large dipoles more than r²SCAN's do, so it probably exaggerates differences between layers. The slab's free faces can set its gap. The melt's height is fixed by an assumed volume for each oxide, which the added thickness mostly repeats.", "note": "This is one small glass. Its step scatters from glass to glass by 0.6 to 1.2 V, depending on the layer, so only the mean of many is a prediction. A state's shares are as the DFT code divides it among the atoms, and another division would give other shares.", "zero_of_the_shifts": "The blank only adds HfO₂ to HfO₂, which should shift nothing, yet its vacuum step lies 0.26 ± 0.05 V from that of the stack with no layer, for an unknown cause. So the zero of these shifts is unsure by about that much, and those from the blank were mostly more negative than the measured ones.", "threshold_shift_of_all_cells_V": {"mean": -0.437, "standard_error": 0.076, "cells": 127, "mean_from_the_stack_with_no_layer": -0.168}, "r2SCAN": {"vacuum_step_hafnia_less_silica_eV": -0.747, "slab_gap_eV": 3.677, "highest_filled_state_shares": {"O": 0.93, "Si": 0.0, "Hf": 0.04, "Ac": 0.03, "Mg": 0.01}, "lowest_empty_state_shares": {"O": 0.39, "Si": 0.0, "Hf": 0.6, "Ac": 0.0, "Mg": 0.0}, "threshold_shift_V": -0.812, "largest_force_left_eV_per_angstrom": 0.109, "dopants": {"Ac": {"effective_coordination_number": 6.03, "oxygen_bond_angstrom": 2.572, "share_of_its_oxygens_on_Si": 0.33, "share_of_its_oxygens_on_Hf": 0.67}, "Mg": {"effective_coordination_number": 4.16, "oxygen_bond_angstrom": 2.033, "share_of_its_oxygens_on_Si": 0.56, "share_of_its_oxygens_on_Hf": 0.44}}, "Si_O_Si_bridges": 42, "oxygens_on_one_Si": 12, "O_O_bonds": 0}, "structure_from_the_learned_potentials": {"cell_angstrom": [10.5, 10.5, 29.0], "elements": "O O Si O O O O Si Si O O Si O O O Si O O Si Si Si O O Si O O O Si O O Si Si O O O O O Si Si O O O Si Si O O Si O O Si O O O O O O O O O Si O Si Si O O O O Si Si O O Si O Hf O Hf O Hf Hf O O Hf Hf O O O O Hf O O O O O O O Hf O Hf O Hf O Hf O O Hf O O Hf O O O Hf O Hf O O O O O Hf O O O Hf O O O O Hf Hf O Hf Hf Hf O O O Hf O O O O O Hf O O O Ac Ac Ac O O O O O Ac Mg Ac Mg Ac O O O", "tags": "0111010001010011100100100000110011000100101011101110101000011010111101111122111211212222112221121111121221112222222211111211121212211212222112221111111111111111111", "positions_angstrom": [[2.293, 9.936, 7.054], [7.549, 0.267, 10.27], [6.33, 6.519, 11.516], [2.798, 5.175, 10.6], [10.026, 10.475, 7.259], [8.352, 7.907, 8.88], [7.614, 9.796, 5.95], [3.198, 8.731, 6.459], [0.568, 2.601, 8.527], [0.769, 2.979, 12.158], [9.346, 1.275, 5.162], [4.046, 0.551, 13.716], [1.461, 1.271, 8.534], [9.196, 4.045, 5.293], [8.659, 4.593, 14.331], [7.078, 6.918, 9.265], [4.575, 6.097, 15.106], [6.15, 9.936, 8.106], [1.002, 10.329, 7.953], [1.438, 4.114, 13.213], [3.392, 6.002, 7.336], [3.493, 7.612, 7.612], [1.422, 3.366, 14.632], [0.441, 7.893, 5.659], [5.853, 1.203, 6.144], [0.282, 7.858, 7.301], [1.754, 5.787, 7.402], [6.083, 5.442, 6.601], [7.566, 5.922, 10.54], [4.927, 0.394, 10.261], [0.398, 6.431, 8.111], [9.341, 2.633, 6.083], [5.947, 7.597, 10.294], [3.538, 2.647, 10.181], [2.081, 8.043, 5.387], [0.166, 2.857, 6.985], [4.703, 9.292, 5.978], [3.005, 4.024, 9.497], [6.062, 10.117, 6.489], [10.09, 9.16, 5.078], [4.306, 1.619, 12.512], [6.029, 2.026, 8.605], [8.28, 3.153, 13.723], [9.2, 10.286, 5.854], [0.443, 9.442, 9.266], [1.519, 3.798, 8.966], [3.76, 1.239, 10.984], [9.614, 5.577, 7.515], [9.775, 0.849, 11.654], [8.509, 10.287, 11.541], [9.946, 2.619, 9.736], [6.267, 6.156, 8.044], [8.611, 3.165, 12.079], [4.55, 5.86, 6.134], [4.251, 9.497, 13.284], [10.116, 6.56, 5.147], [7.469, 5.895, 5.828], [5.995, 3.833, 6.605], [8.076, 2.392, 7.062], [6.226, 0.536, 9.326], [6.784, 7.041, 12.948], [9.087, 5.544, 5.939], [9.889, 2.452, 11.356], [3.85, 4.76, 8.305], [3.252, 7.12, 12.206], [0.806, 5.561, 13.189], [6.789, 2.744, 14.24], [3.59, 5.583, 11.926], [6.465, 2.39, 7.087], [2.464, 0.574, 14.167], [0.142, 6.899, 9.651], [9.78, 8.338, 9.646], [6.396, 5.047, 20.21], [2.576, 8.961, 12.366], [4.709, 0.641, 21.913], [8.201, 1.902, 23.492], [9.944, 6.84, 18.958], [1.022, 5.833, 19.673], [2.796, 0.5, 16.303], [6.447, 3.054, 23.92], [9.918, 4.577, 20.332], [6.465, 8.881, 18.182], [9.947, 4.488, 22.389], [1.423, 4.902, 17.93], [4.708, 5.89, 21.907], [9.954, 0.612, 23.866], [1.198, 0.646, 21.908], [4.703, 7.15, 23.489], [6.404, 9.837, 20.141], [4.37, 4.721, 18.012], [9.957, 8.303, 23.919], [8.204, 8.618, 22.105], [4.706, 8.617, 22.1], [0.889, 2.462, 18.765], [0.831, 0.935, 16.073], [4.702, 1.903, 23.492], [4.92, 7.662, 18.876], [4.615, 5.815, 19.642], [4.702, 10.316, 18.136], [2.794, 3.477, 18.431], [8.099, 7.61, 15.296], [1.199, 1.903, 23.49], [8.44, 4.314, 18.181], [1.198, 3.37, 22.099], [1.2, 7.154, 23.485], [2.434, 7.189, 19.306], [1.858, 10.44, 18.139], [1.545, 0.949, 19.885], [6.458, 0.612, 23.863], [4.701, 3.364, 22.097], [2.95, 5.861, 23.851], [9.954, 9.74, 22.392], [8.197, 5.896, 21.908], [2.95, 4.484, 22.386], [8.198, 3.369, 22.101], [1.192, 5.894, 21.905], [10.162, 0.128, 19.656], [2.905, 4.72, 20.234], [7.468, 7.081, 18.279], [9.188, 7.474, 16.976], [3.017, 9.928, 20.308], [2.951, 8.3, 23.917], [10.337, 6.164, 15.937], [5.009, 0.854, 19.853], [3.293, 2.034, 19.776], [6.452, 5.861, 23.865], [6.04, 8.936, 16.243], [6.451, 8.302, 23.922], [3.23, 8.836, 18.565], [6.457, 9.736, 22.394], [8.209, 0.645, 21.91], [10.221, 10.478, 17.566], [8.251, 5.679, 19.549], [6.45, 4.487, 22.391], [0.201, 8.716, 16.678], [9.949, 3.054, 23.919], [2.951, 0.611, 23.859], [8.203, 7.15, 23.493], [2.95, 3.052, 23.917], [6.275, 2.199, 19.492], [3.044, 8.924, 16.513], [1.203, 8.62, 22.095], [9.948, 5.862, 23.861], [2.954, 9.736, 22.392], [2.556, 0.177, 11.239], [8.91, 1.492, 17.245], [5.183, 5.376, 11.754], [9.247, 6.798, 13.416], [10.084, 3.697, 16.472], [7.355, 0.254, 15.229], [1.189, 8.457, 13.596], [4.777, 0.919, 15.099], [8.377, 9.46, 17.551], [7.838, 10.098, 12.969], [9.28, 2.024, 14.381], [8.53, 2.171, 19.601], [0.684, 1.51, 14.188], [4.724, 3.835, 15.156], [6.078, 7.416, 14.907], [2.042, 7.058, 15.398], [3.097, 4.437, 13.023], [9.25, 8.82, 11.13], [3.287, 2.414, 16.794]]}, "structure_after_r2SCAN": {"cell_angstrom": [10.5, 10.5, 29.0], "elements": "O O Si O O O O Si Si O O Si O O O Si O O Si Si Si O O Si O O O Si O O Si Si O O O O O Si Si O O O Si Si O O Si O O Si O O O O O O O O O Si O Si Si O O O O Si Si O O Si O Hf O Hf O Hf Hf O O Hf Hf O O O O Hf O O O O O O O Hf O Hf O Hf O Hf O O Hf O O Hf O O O Hf O Hf O O O O O Hf O O O Hf O O O O Hf Hf O Hf Hf Hf O O O Hf O O O O O Hf O O O Ac Ac Ac O O O O O Ac Mg Ac Mg Ac O O O", "tags": "0111010001010011100100100000110011000100101011101110101000011010111101111122111211212222112221121111121221112222222211111211121212211212222112221111111111111111111", "positions_angstrom": [[2.293, 9.936, 7.054], [7.546, 0.337, 10.203], [6.171, 6.734, 11.446], [2.704, 5.315, 10.483], [10.026, 10.475, 7.259], [8.34, 7.947, 8.814], [7.614, 9.796, 5.95], [3.198, 8.731, 6.459], [0.568, 2.601, 8.527], [0.632, 3.172, 12.026], [9.346, 1.275, 5.162], [3.892, 0.799, 13.615], [1.461, 1.271, 8.534], [9.196, 4.045, 5.293], [8.453, 4.86, 14.061], [7.042, 7.002, 9.234], [4.317, 6.502, 14.936], [6.15, 9.936, 8.106], [1.002, 10.329, 7.953], [1.254, 4.397, 13.043], [3.392, 6.002, 7.336], [3.493, 7.612, 7.612], [1.176, 3.69, 14.476], [0.441, 7.893, 5.659], [5.853, 1.203, 6.144], [0.282, 7.858, 7.301], [1.754, 5.787, 7.402], [6.083, 5.442, 6.601], [7.473, 6.095, 10.573], [4.883, 0.411, 10.216], [0.398, 6.431, 8.111], [9.341, 2.633, 6.083], [5.86, 7.74, 10.138], [3.558, 2.73, 10.091], [2.081, 8.043, 5.387], [0.166, 2.857, 6.985], [4.703, 9.292, 5.978], [2.963, 4.09, 9.486], [6.062, 10.117, 6.489], [10.09, 9.16, 5.078], [4.277, 1.769, 12.378], [6.029, 2.026, 8.605], [8.095, 3.403, 13.484], [9.2, 10.286, 5.854], [0.47, 9.43, 9.245], [1.483, 3.819, 8.959], [3.735, 1.329, 10.89], [9.614, 5.577, 7.515], [9.739, 0.982, 11.596], [8.502, 10.394, 11.47], [9.866, 2.652, 9.625], [6.267, 6.156, 8.044], [8.447, 3.295, 11.848], [4.55, 5.86, 6.134], [4.085, 9.717, 13.26], [10.116, 6.56, 5.147], [7.469, 5.895, 5.828], [5.995, 3.833, 6.605], [8.076, 2.392, 7.062], [6.197, 0.547, 9.317], [6.546, 7.357, 12.844], [9.087, 5.544, 5.939], [9.776, 2.586, 11.249], [3.85, 4.76, 8.305], [3.114, 7.359, 11.993], [0.605, 5.82, 12.882], [6.608, 2.985, 13.987], [3.442, 5.806, 11.819], [6.465, 2.39, 7.087], [2.298, 0.904, 13.98], [0.102, 6.916, 9.63], [9.76, 8.362, 9.6], [6.209, 5.533, 19.993], [2.436, 9.175, 12.268], [4.529, 1.242, 21.661], [8.021, 2.504, 23.24], [9.734, 7.346, 18.728], [0.82, 6.348, 19.395], [2.617, 0.949, 16.113], [6.267, 3.655, 23.669], [9.74, 5.113, 20.094], [6.266, 9.36, 17.99], [9.768, 5.09, 22.138], [1.253, 5.444, 17.638], [4.529, 6.492, 21.656], [9.774, 1.213, 23.614], [1.018, 1.247, 21.657], [4.523, 7.751, 23.237], [6.23, 10.441, 19.918], [4.188, 5.225, 17.768], [9.777, 8.905, 23.667], [8.025, 9.22, 21.854], [4.526, 9.219, 21.849], [0.692, 2.995, 18.498], [0.631, 1.324, 15.863], [4.522, 2.504, 23.24], [4.722, 8.178, 18.746], [4.445, 6.305, 19.396], [4.491, 10.827, 17.905], [2.599, 3.997, 18.177], [7.853, 8.101, 15.114], [1.019, 2.504, 23.239], [8.216, 4.82, 17.951], [1.018, 3.971, 21.848], [1.021, 7.755, 23.234], [2.201, 7.716, 19.031], [1.646, 10.928, 17.944], [1.341, 1.496, 19.63], [6.278, 1.214, 23.612], [4.521, 3.966, 21.845], [2.771, 6.462, 23.599], [9.774, 10.342, 22.141], [8.017, 6.497, 21.657], [2.77, 5.085, 22.135], [8.019, 3.97, 21.85], [1.013, 6.495, 21.654], [9.967, 0.635, 19.463], [2.716, 5.262, 19.985], [7.241, 7.556, 18.073], [8.951, 7.922, 16.747], [2.836, 10.495, 20.082], [2.772, 8.902, 23.665], [10.048, 6.584, 15.683], [4.794, 1.4, 19.576], [3.084, 2.588, 19.55], [6.272, 6.462, 23.613], [5.785, 9.336, 16.103], [6.272, 8.904, 23.671], [3.044, 9.354, 18.37], [6.277, 10.337, 22.143], [8.029, 1.246, 21.659], [10.03, 10.908, 17.357], [8.058, 6.18, 19.308], [6.27, 5.089, 22.14], [-0.003, 9.131, 16.518], [9.769, 3.656, 23.667], [2.772, 1.213, 23.608], [8.023, 7.752, 23.241], [2.77, 3.654, 23.665], [6.018, 2.726, 19.051], [2.831, 9.383, 16.353], [1.024, 9.222, 21.843], [9.768, 6.463, 23.609], [2.775, 10.338, 22.14], [2.473, 0.344, 11.101], [8.707, 1.925, 17.044], [5.039, 5.579, 11.668], [9.086, 7.146, 13.289], [9.86, 4.071, 16.209], [7.207, 0.593, 15.044], [1.034, 8.72, 13.467], [4.569, 1.262, 14.994], [8.159, 9.92, 17.342], [7.815, 10.19, 12.874], [9.099, 2.302, 14.177], [8.287, 2.662, 19.362], [0.51, 1.82, 13.97], [4.65, 4.224, 15.024], [5.815, 7.838, 14.732], [1.871, 7.387, 15.412], [2.925, 4.68, 12.914], [9.229, 8.924, 11.044], [3.088, 2.888, 16.587]]}, "run_times": ["melt and quench of 2 cells with the learned potential PET-MAD, 64 runs (163 atoms): 2,132 to 4,833 s each on 4 vCPUs (AMD EPYC, Intel Xeon).", "r²SCAN relaxation, 127 runs (163 atoms): 269 to 2,180 s each on 16 vCPUs (AMD EPYC, Intel Xeon).", "HSE06 single point, 4 runs (163 atoms): 701 to 1,604 s each on 16 vCPUs (AMD EPYC, Intel Xeon)."]}